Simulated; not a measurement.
{"stack": "amorphous SiO₂ on amorphous InGaZnO₄", "model": "The clean cell has 245 atoms and is 11.0 × 11.0 Å in the plane. It repeats 14 Å of amorphous InGaZnO₄ and 12 Å of amorphous SiO₂, with no vacuum. The periodic stack has 14 Å of amorphous InGaZnO₄ and 12 Å of amorphous SiO₂, with two abrupt interfaces and no hydrogen. Both glasses were melted and quenched together, with walls to keep their cations from mixing, on the learned potential NEP89, and then annealed on the learned potential PET-MAD, while a restraint kept the layers from polarising along the normal. This one was chosen from 8 that r²SCAN relaxed, by their energies, gaps, built-in fields and odd coordinations. r²SCAN aged it by keeping whichever of 644 local disturbances lowered it, and relaxed its atoms and its period at a fixed area. The disorder of so small a cell leaves a built-in field of about 0.6 V/nm in the amorphous SiO₂, in r²SCAN. It is one model of many possible local structures.", "method": "Plane-wave PAW DFT, with waves that fade out about a cutoff of 510 eV and end at 561, the one k-point (¼, ¼, ¼) and 0.01 eV of Gaussian smearing. The meta-GGA r²SCAN and the screened hybrid HSE06 each relaxed all the atoms, at a fixed lattice. A layer's band edges are calculated apart, in the same functional on a k-mesh, and lined up by the potential at its inner atoms. They are the bulk material's, and lack a thin layer's confinement, though a monolayer's are those of the lone sheet. A crystal's have r²SCAN's shift from spin–orbit coupling, which nothing else has, and a glass's lie in the tails of its bands. The edges of amorphous InGaZnO₄ are the mean highest filled and lowest empty levels of 6 bulk cells of about 100 atoms. They lie in its bands' tails, lack spin–orbit coupling, and in HSE06 scatter by 0.07 and 0.04 eV. Learned potentials quenched those cells, which were picked from more for a low energy and a wide gap, and DFT relaxed them. The edges of amorphous SiO₂ are the mean highest filled and lowest empty levels of 6 bulk cells of about 110 atoms, less any on an atom that lacks a bond. They lie in its bands' tails, lack spin–orbit coupling, and in HSE06 scatter by 0.03 and 0.02 eV. Learned potentials quenched those cells, which were picked from more for a low energy and a wide gap, and DFT relaxed them.", "known_errors": "Against 36 measured valence offsets at insulators, HSE06 was 0.73 eV off on average (36% of their size), mostly too low. That missed our marks, but beat predicting no change between like cases. Against 21 measured barriers for electrons, counted from either edge of the channel, HSE06 was 0.62 eV off on average (19% of their size). That missed our marks, but beat predicting no change between like cases. Laboratories differ by over 1 eV on several of these pairs, and many samples have an interlayer that these stacks lack. This stack's HSE06 barrier for holes from amorphous InGaZnO₄ into amorphous SiO₂, as a mean over its interfaces, is 0.81 eV (51%) under one laboratory's measurement. So small an interface with a glass has a dipole of its own: over the unstrained models of SiO₂ on Si(001), HSE06's barrier for holes runs from 3.4 to 4.1 eV, a range of 18%.", "band_offsets": [{"at": "interface 1, amorphous InGaZnO₄ under amorphous SiO₂", "from": "amorphous InGaZnO₄", "into": "amorphous SiO₂", "barrier for holes, eV": {"HSE06": 0.38, "HISS": 0.51, "TASK": 0.58, "r²SCAN": 0.4}, "barrier for electrons, eV": {"HSE06": 4.47, "HISS": 4.48, "TASK": 5.45, "r²SCAN": 4.46}}, {"at": "interface 2, amorphous InGaZnO₄ over amorphous SiO₂", "from": "amorphous InGaZnO₄", "into": "amorphous SiO₂", "barrier for holes, eV": {"HSE06": 1.16, "HISS": 1.32, "TASK": 1.38, "r²SCAN": 1.17}, "barrier for electrons, eV": {"HSE06": 3.69, "HISS": 3.67, "TASK": 4.65, "r²SCAN": 3.69}}], "layers": [{"material": "amorphous InGaZnO₄", "heights_angstrom": [0.0, 13.8], "bulk_gap_eV": {"HSE06": 2.62, "HISS": 3.55, "TASK": 2.47, "r²SCAN": 1.51}, "HSE06's slope of an electron's energy along z, eV/nm, by a fit that is drawn towards zero where the sites scatter": 0.04}, {"material": "amorphous SiO₂", "heights_angstrom": [13.8, 26.3], "bulk_gap_eV": {"HSE06": 7.47, "HISS": 8.54, "TASK": 8.5, "r²SCAN": 6.36}, "HSE06's slope of an electron's energy along z, eV/nm, by a fit that is drawn towards zero where the sites scatter": -0.66}], "this_cell's_own_gap_at_its_k_point_eV": {"HSE06": 3.5, "HISS": 4.43, "TASK": 3.43, "r²SCAN": 2.39}, "structure_in_HSE06": {"lattice_angstrom": [[11.0, 0.0, 0.0], [0.0, 11.0, 0.0], [0.0, 0.0, 26.324]], "symbols": ["Ga", "Ga", "Ga", "Ga", "Ga", "Ga", "Ga", "Ga", "Ga", "Ga", "Ga", "Ga", "Ga", "Ga", "Ga", "Ga", "Ga", "Ga", "Ga", "Ga", "In", "In", "In", "In", "In", "In", "In", "In", "In", "In", "In", "In", "In", "In", "In", "In", "In", "In", "In", "In", "Zn", "Zn", "Zn", "Zn", "Zn", "Zn", "Zn", "Zn", "Zn", "Zn", "Zn", "Zn", "Zn", "Zn", "Zn", "Zn", "Zn", "Zn", "Zn", "Zn", "O", "O", "O", "O", "O", "O", "O", "O", "O", "O", "O", "O", "O", "O", "O", "O", "O", "O", "O", "O", "O", "O", "O", "O", "O", "O", "O", "O", "O", "O", "O", "O", "O", "O", "O", "O", "O", "O", "O", "O", "O", "O", "O", "O", "O", "O", "O", "O", "O", "O", "O", "O", "O", "O", "O", "O", "O", "O", "O", "O", "O", "O", "O", "O", "O", "O", "O", "O", "O", "O", "O", "O", "O", "O", "O", "O", "O", "O", "O", "O", "Si", "Si", "Si", "Si", "Si", "Si", "Si", "Si", "Si", "Si", "Si", "Si", "Si", "Si", "Si", "Si", "Si", "Si", "Si", "Si", "Si", "Si", "Si", "Si", "Si", "Si", "Si", "Si", "Si", "Si", "Si", "Si", "Si", "Si", "Si", "O", "O", "O", "O", "O", "O", "O", "O", "O", "O", "O", "O", "O", "O", "O", "O", "O", "O", "O", "O", "O", "O", "O", "O", "O", "O", "O", "O", "O", "O", "O", "O", "O", "O", "O", "O", "O", "O", "O", "O", "O", "O", "O", "O", "O", "O", "O", "O", "O", "O", "O", "O", "O", "O", "O", "O", "O", "O", "O", "O", "O", "O", "O", "O", "O", "O", "O", "O", "O", "O"], "positions_angstrom": [[5.76, 9.19, 13.53], [3.14, 4.98, 6.29], [5.55, 4.51, 3.8], [4.5, 0.98, 7.65], [7.96, 4.03, 8.6], [0.93, 8.72, 1.92], [10.01, 6.63, 7.51], [6.28, 0.16, 0.72], [6.8, 1.49, 9.4], [2.55, 2.2, 5.17], [4.78, 6.73, 11.32], [2.23, 9.86, 4.17], [5.64, 3.53, 6.75], [7.94, 5.83, 11.22], [10.69, 3.61, 2.86], [7.53, 8.86, 7.9], [1.89, 7.53, 6.52], [10.59, 0.89, 11.86], [10.78, 4.68, 9.66], [2.39, 3.02, 8.46], [8.7, 5.28, 25.64], [2.7, 8.91, 12.73], [8.62, 7.61, 1.87], [2.29, 6.97, 9.41], [7.75, 2.65, 11.81], [3.16, 1.12, 11.01], [7.93, 1.26, 6.36], [1.92, 2.06, 14.0], [1.91, 1.01, 2.2], [5.98, 4.22, 13.89], [1.99, 10.49, 7.26], [4.75, 9.62, 9.71], [10.63, 0.62, 4.65], [6.19, 8.45, 25.62], [5.03, 1.2, 4.02], [0.14, 6.9, 12.35], [8.34, 9.7, 10.9], [9.95, 8.17, 4.77], [5.39, 5.8, 0.92], [8.41, 4.95, 5.38], [2.37, 4.28, 11.53], [0.43, 5.81, 0.59], [8.84, 2.16, 0.59], [7.85, 2.5, 3.46], [5.06, 9.32, 5.98], [10.87, 3.66, 6.33], [7.41, 10.3, 3.85], [10.04, 9.83, 7.59], [4.82, 4.09, 9.83], [0.92, 9.64, 9.99], [4.61, 9.39, 2.74], [7.92, 0.19, 13.76], [10.57, 3.83, 12.62], [5.7, 6.63, 8.4], [0.8, 5.9, 3.9], [8.52, 7.9, 13.53], [3.66, 6.99, 3.76], [10.36, 1.66, 8.34], [3.0, 3.88, 1.98], [6.84, 7.4, 4.85], [6.3, 6.14, 10.44], [6.23, 7.96, 6.97], [10.41, 8.38, 13.7], [9.94, 0.03, 13.43], [4.75, 8.48, 12.07], [2.2, 6.85, 13.39], [7.57, 9.48, 12.81], [8.59, 6.96, 5.82], [9.45, 4.79, 7.28], [10.3, 10.35, 10.86], [10.88, 4.95, 25.17], [8.95, 4.89, 9.93], [0.55, 3.26, 8.74], [4.25, 1.88, 5.9], [9.53, 6.06, 0.99], [1.28, 0.92, 18.22], [1.35, 6.03, 20.57], [0.31, 10.98, 8.45], [5.02, 0.72, 9.68], [2.59, 8.11, 19.6], [10.0, 9.05, 1.16], [8.54, 5.41, 22.99], [9.78, 2.5, 11.45], [3.12, 4.0, 20.46], [0.54, 4.97, 11.33], [6.32, 1.79, 17.41], [6.72, 1.9, 0.41], [7.01, 5.61, 3.93], [7.29, 3.17, 5.6], [4.65, 3.77, 0.56], [4.05, 7.66, 21.74], [6.65, 7.46, 1.11], [10.16, 3.43, 23.01], [2.83, 9.1, 25.08], [1.05, 4.74, 2.19], [0.65, 3.52, 20.7], [0.56, 7.0, 18.29], [8.16, 8.55, 3.65], [0.73, 2.38, 24.83], [3.99, 3.89, 7.9], [4.47, 6.11, 17.96], [4.75, 4.58, 5.46], [4.77, 10.32, 0.0], [8.9, 8.03, 22.83], [8.67, 6.63, 15.42], [5.14, 8.21, 4.28], [6.37, 5.31, 15.52], [2.99, 6.38, 7.45], [5.39, 10.6, 16.29], [4.97, 3.0, 22.03], [1.73, 0.56, 5.4], [2.11, 4.96, 17.63], [2.19, 9.58, 21.71], [1.59, 8.62, 8.19], [0.75, 10.26, 3.12], [0.05, 5.68, 16.14], [4.32, 5.41, 2.68], [2.98, 0.94, 25.1], [3.12, 2.54, 3.44], [4.37, 5.57, 23.33], [6.12, 1.84, 7.6], [3.51, 10.94, 3.36], [7.61, 4.63, 12.57], [2.37, 6.36, 24.73], [10.54, 9.84, 5.71], [1.91, 4.73, 22.7], [5.14, 2.54, 14.78], [6.84, 9.13, 9.6], [10.83, 9.81, 22.72], [8.99, 7.26, 11.68], [2.12, 2.0, 15.97], [5.79, 2.88, 24.52], [5.99, 2.84, 3.19], [9.05, 3.23, 2.18], [3.43, 5.64, 15.49], [3.62, 1.14, 13.07], [4.25, 8.45, 17.1], [9.13, 3.19, 25.33], [5.26, 5.35, 20.87], [2.62, 9.02, 5.72], [9.44, 9.47, 23.4], [4.7, 3.84, 20.68], [3.33, 8.82, 20.86], [5.28, 7.5, 17.87], [5.01, 6.4, 22.07], [10.35, 3.57, 19.76], [3.13, 5.62, 13.9], [6.52, 0.19, 17.26], [7.03, 6.73, 15.63], [0.61, 9.72, 21.33], [9.48, 2.54, 14.98], [2.24, 2.38, 25.43], [3.16, 10.49, 25.88], [10.56, 3.46, 24.58], [5.95, 3.22, 26.09], [9.31, 10.08, 0.09], [5.13, 1.54, 13.55], [7.85, 6.88, 23.21], [1.15, 7.38, 19.72], [2.92, 5.07, 23.9], [0.59, 5.51, 17.64], [3.6, 5.12, 17.01], [6.12, 2.42, 23.0], [5.87, 9.6, 19.9], [10.84, 9.86, 14.16], [8.82, 3.96, 22.27], [2.48, 0.99, 17.14], [10.93, 0.7, 19.05], [4.07, 9.69, 16.09], [2.75, 7.59, 25.71], [4.96, 2.53, 17.95], [6.76, 10.36, 22.77], [1.78, 4.58, 21.1], [9.77, 5.44, 15.2], [9.51, 0.0, 16.66], [4.58, 5.71, 13.07], [10.37, 10.01, 15.71], [3.5, 5.56, 10.57], [7.9, 10.77, 16.48], [4.3, 7.29, 26.19], [2.41, 6.14, 4.94], [3.79, 1.41, 18.01], [4.34, 9.96, 20.32], [8.24, 2.09, 14.01], [7.62, 9.97, 0.17], [7.55, 3.02, 22.53], [6.04, 10.78, 2.48], [7.66, 0.73, 10.83], [0.18, 7.02, 6.11], [4.4, 3.74, 17.07], [5.75, 8.08, 19.32], [10.1, 1.86, 6.3], [10.1, 2.06, 19.28], [6.68, 7.78, 14.42], [9.68, 9.41, 24.99], [1.29, 1.58, 12.0], [10.61, 4.54, 18.5], [1.56, 7.5, 0.52], [7.58, 6.91, 24.82], [6.68, 7.39, 17.05], [2.72, 8.47, 2.85], [5.73, 2.5, 12.36], [6.62, 3.31, 9.93], [10.97, 7.49, 3.09], [4.35, 7.64, 9.51], [6.47, 10.53, 18.73], [10.88, 2.68, 14.15], [0.36, 6.17, 8.79], [1.39, 7.99, 11.1], [6.11, 9.36, 23.83], [9.75, 0.55, 0.4], [1.38, 10.12, 13.76], [2.15, 10.46, 0.81], [9.22, 8.13, 8.26], [0.17, 8.39, 20.51], [8.34, 10.6, 23.08], [2.97, 3.71, 24.79], [0.44, 2.0, 3.3], [9.94, 10.76, 18.19], [2.86, 10.12, 10.75], [8.48, 2.23, 8.44], [2.17, 2.51, 0.72], [2.47, 4.17, 13.46], [6.58, 4.91, 7.69], [6.16, 10.89, 5.27], [3.11, 3.02, 10.25], [10.36, 4.52, 4.5], [6.87, 4.56, 26.31], [6.72, 9.77, 21.25], [9.74, 1.54, 16.22], [8.17, 10.52, 7.45], [8.55, 0.85, 4.24], [2.76, 10.51, 16.52], [2.74, 1.26, 8.17], [6.08, 0.82, 22.88], [9.11, 4.1, 20.68], [4.24, 10.15, 7.57], [5.35, 3.09, 19.42], [6.47, 6.95, 22.42], [0.28, 0.03, 20.46], [4.1, 9.22, 14.52], [1.86, 3.56, 6.26], [10.26, 5.49, 13.66], [9.11, 4.01, 15.54], [5.94, 0.13, 13.67]]}, "run_times": ["r²SCAN relaxation (245 atoms): 102 s on 16 vCPUs (AMD EPYC).", "r²SCAN single point with a search for lower states in the DFT code (245 atoms): 126 s on 16 vCPUs (AMD EPYC).", "HSE06 relaxation (245 atoms): 22 s on one H200.", "HSE06 single point with a search for lower states in the DFT code (245 atoms): 39 s on one H200.", "HISS single point with a search for lower states in the DFT code (245 atoms): 61 s on one H200.", "TASK single point with a search for lower states in the DFT code (245 atoms): 119 s on 16 vCPUs (AMD EPYC)."]}